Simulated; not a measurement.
{"film": "amorphous SiOCN with 11% H", "guest": "Mo", "charge": "+1", "method": "Plane-wave PAW DFT in our DFT code, at Γ, in fixed periodic cells with one added atom of the guest. Many starts were proposed by a learned potential, and r²SCAN found every structure here, with a cutoff of 330 eV, coarse grids and a held total spin. Energies are single points at those structures, with a free spin and the program's search for lower electronic states, in r²SCAN, r²SCAN+rVV10 and PBEsol at 570 eV, and in HSE06 and DD-PBE0 at 510 eV. (The cutoffs are smooth, and the program's warnings quote their upper ends, 10% higher.) Another method may prefer another site, spin or path than r²SCAN's. DD-PBE0 is PBE0 with 1/ε∞ of exact exchange, here 0.36. A full shell with a wide gap was tested for a magnetic state only in r²SCAN. There is no spin–orbit coupling, and no thermal or zero-point term. A cell's highest filled and lowest empty Kohn–Sham levels are given where they lie at the guest, shifted for its images, which can put them outside the gap.", "cells": "The film is modelled by 5 periodic cells, with no surface, which were chosen from 12 for a low energy and a wide gap. Each was built from chosen groups, with no dangling bond, by Wooten, Winer and Weaire's bond switching on our own rough springs, at a chosen 2.25 g/cm³, so its chemistry is assumed, and a deposited film has more defects. The learned potential PET-MAD-S 1.6 then relaxed each, with or without a brief anneal, and kept whichever of 40 or more local disturbances lowered it, and r²SCAN+rVV10 relaxed it to zero stress. This record uses 3 of them.", "check_against_measurements": "This film and charge haven't been checked. In the method's main check, which it missed, singly charged ions' barriers in SiO₂ and As₂Se₃ were about a quarter too low. Six looser comparisons were from 56% too low to 31% too high, and four disputed or doubtful measurements were missed by factors of 2 to 9.", "known_errors": "Cells' barriers scatter by a median 21% of their mean. A missed chain leaves a barrier too high, and a missed site too low. Searched twice as hard from another seed, 11 barriers under 2.8 eV moved by a mean of 7% (37% at worst). Higher ones are usually too high: 11 moved by a mean of 12% (39% at worst), mostly downwards. The RPA, at r²SCAN's structures, differed from 113 full shells' barriers by a mean of 4%, and VASP's r²SCAN from 14 barriers by 1%. In cells four times as large, 9 barriers at charge +1 moved by a mean of 1.4%, and 3 other saddles weren't found again. Real films have rarer and deeper traps, and other defects, than a few small cells do.", "film_alone": {"atoms_in_a_cell": {"Si": 40, "O": 40, "N": 18, "C": 10, "H": 14}, "density_g_per_cm3": 2.35, "r²SCAN_permittivity_at_Γ_as_a_median_of_three_cells": {"static": 4.79, "optical": 2.75}, "gap_at_Γ_eV": {"r²SCAN": 4.75, "r²SCAN+rVV10": 4.66, "PBEsol": 4.15, "HSE06": 5.63, "DD-PBE0": 7.36}}, "definitions": "A cell's barrier is the highest top on the lowest chain of hops found that takes the guest from its lowest site to a site at least 10 Å away, and counts from the lowest site. The search, in r²SCAN, pulled the guest from the low sites in many directions, ran elastic bands between some of them, converged the saddles that mattered, and relaxed to both sides of each. The other methods were run only at the first site and r²SCAN's one or two highest tops, so they can miss their own highest. It's that atom's own barrier, with no field and no other defect. The charge is the whole cell's, and the barrier has no correction for its images. The film's strain energy is that of its atoms as they stand, with the guest taken away, over the untouched film. Its lasting change compares the last site with the first, each emptied and relaxed. Two of the film's atoms count as bonded up to 0.33 Å over their covalent radii's sum, unless both are Si, Ge, B or P and they share two or more N, O or C neighbours. A bond is listed as broken or made only if their distance also changes by over 0.5 Å, and a metal's contacts with metals, Si or Ge aren't listed.", "this_charge's_mean_energy_over_the_stablest_at_mid-gap_eV": {"HSE06": 0.11}, "methods_spread_percent_of_r²SCAN's": 6, "methods_agree_on_the_cells'_order": true, "rates": {"about": "log₁₀ of the rate a second of such a move, from each method's mean barrier, with an assumed prefactor of 10¹³ a second, no field, and the film and the charge unchanged. An error of 0.2 eV is 1.5 powers of ten at 400 °C.", "100 °C": {"r²SCAN": -14.3, "r²SCAN+rVV10": -14.6, "PBEsol": -12.9, "HSE06": -13.6, "DD-PBE0": -14.7, "r²SCAN's_slowest_and_fastest_cells": [-24.8, -2.3]}, "400 °C": {"r²SCAN": -2.1, "r²SCAN+rVV10": -2.3, "PBEsol": -1.4, "HSE06": -1.7, "DD-PBE0": -2.3, "r²SCAN's_slowest_and_fastest_cells": [-8.0, 4.5]}}, "by_cell": {"cell 1": {"search": "142 pulls and 13 bands met 35 sites and 6 converged saddles, in 3,728 force calls, until nothing was left to try.", "r²SCAN": {"lowest_site": {"film's_bonds_changed": "none", "neighbours_Å": "O 2.33, N 2.37", "guest's_Bader_charge_e": 0.87, "cell's_moment_μB": 5.0, "guest's_Hirshfeld_moment_μB": 4.43, "highest_filled_level": {"over_the_film's_valence_edge_eV": 1.01, "share_on_the_guest": 0.75}, "film's_strain_energy_eV": 0.43}, "highest_top": {"distance_from_the_lowest_site_Å": 8.9, "film's_bonds_changed_since_then": "none", "neighbours_Å": "H 2.36, O 2.72, O 2.72, O 2.80", "guest's_Bader_charge_e": 0.88, "cell's_moment_μB": 5.0, "guest's_Hirshfeld_moment_μB": 4.56, "highest_filled_level": {"over_the_film's_valence_edge_eV": 1.12, "share_on_the_guest": 0.8}, "lowest_empty_level": {"over_the_film's_valence_edge_eV": 2.88, "share_on_the_guest": 0.52}, "film's_strain_energy_eV": 0.64, "atoms_within_3.6_Å_of_the_guest_xyz": "H -1.86 1.06 -0.98; N -2.39 0.65 -0.19; O 2.43 0.56 -1.08; O -0.83 2.41 0.95; O 0.57 -0.09 -2.74; O 0.39 2.33 -1.83; H 0.18 -1.74 2.52; Si -2.38 1.92 1.04; Si 2.16 -0.42 -2.39; H -1.18 -0.71 3.00; Si -0.04 1.39 -3.09; O 2.19 -1.94 -1.82"}, "hops": [{"neighbours_at_the_top_Å": "O 2.22", "neighbours_there_Å": "N 2.28, O 2.33", "guest_moves_Å": 6.1, "film's_largest_move_Å": 0.4, "lesser_sites_passed": 2}, {"neighbours_at_the_top_Å": "H 2.36, O 2.72, O 2.72, O 2.80", "neighbours_there_Å": "O 2.23, O 2.25, O 2.61", "guest_moves_Å": 4.2, "film's_largest_move_Å": 0.4}], "film's_bonds_changed_at_the_end": "none", "lasting_change_in_the_film_eV": 0.0}}, "cell 2": {"search": "11 paths that a learned potential proposed, 195 pulls (7 of them drawing together atoms of the film that had lost a bond) and 15 bands met 107 sites and 29 converged saddles, in 8,632 force calls, of which the last 3,919 gained little or nothing.", "r²SCAN": {"lowest_site": {"film's_bonds_changed": {"broken": {"N–H": 1}}, "cell's_moment_μB": 3.0, "guest's_Hirshfeld_moment_μB": 2.63, "highest_filled_level": {"over_the_film's_valence_edge_eV": 0.12, "share_on_the_guest": 0.62}, "lowest_empty_level": {"over_the_film's_valence_edge_eV": 2.2, "share_on_the_guest": 0.64}, "film's_strain_energy_eV": 6.07}, "highest_top": {"distance_from_the_lowest_site_Å": 9.6, "film's_bonds_changed_since_then": {"made": {"N–H": 1}}, "neighbours_Å": "H 1.82, O 2.17, N 2.27", "guest's_Bader_charge_e": 1.02, "cell's_moment_μB": 3.0, "guest's_Hirshfeld_moment_μB": 2.72, "highest_filled_level": {"over_the_film's_valence_edge_eV": 1.08, "share_on_the_guest": 0.48}, "lowest_empty_level": {"over_the_film's_valence_edge_eV": 1.91, "share_on_the_guest": 0.65}, "film's_strain_energy_eV": 1.89}, "hops": [{"neighbours_at_the_top_Å": "H 1.88, N 2.25, O 2.27, O 2.62", "neighbours_there_Å": "O 2.25, N 2.33, O 2.61", "guest_moves_Å": 1.5, "film's_largest_move_Å": 2.4}, {"neighbours_at_the_top_Å": "H 2.07, O 2.48, O 2.49", "neighbours_there_Å": "H 1.99, N 2.15, O 2.16", "guest_moves_Å": 3.8, "film's_largest_move_Å": 1.2, "lesser_sites_passed": 2}, {"neighbours_at_the_top_Å": "N 2.12, O 2.27, O 2.55", "guest_moves_Å": 1.6, "film's_largest_move_Å": 0.4}, {"neighbours_at_the_top_Å": "O 2.38, O 2.70", "neighbours_there_Å": "N 2.22, N 2.28, O 2.49", "guest_moves_Å": 3.3, "film's_largest_move_Å": 1.5, "lesser_sites_passed": 1}, {"neighbours_at_the_top_Å": "H 1.82, O 2.17, N 2.27", "guest_moves_Å": 0.7, "film's_largest_move_Å": 2.6, "lesser_sites_passed": 2}], "film's_bonds_changed_at_the_end": {"broken": {"N–H": 1}, "made": {"N–H": 1}}, "lasting_change_in_the_film_eV": 0.0}}, "cell 3": {"search": "10 paths that a learned potential proposed, 435 pulls (51 of them drawing together atoms of the film that had lost a bond) and 14 bands met 165 sites and 44 converged saddles, in 16,865 force calls, of which the last 7,446 gained little or nothing.", "r²SCAN": {"lowest_site": {"film's_bonds_changed": {"broken": {"Si–C": 1}}, "neighbours_Å": "C 2.15, O 2.16, N 2.33, Si 2.39", "guest's_Bader_charge_e": 1.04, "cell's_moment_μB": 3.0, "guest's_Hirshfeld_moment_μB": 2.72, "highest_filled_level": {"over_the_film's_valence_edge_eV": 0.07, "share_on_the_guest": 0.72}, "lowest_empty_level": {"over_the_film's_valence_edge_eV": 2.38, "share_on_the_guest": 0.56}, "film's_strain_energy_eV": 2.46, "atoms_within_3.6_Å_of_the_guest_xyz": "C 0.18 -0.83 1.98; O -2.02 0.39 0.64; N 1.70 -0.29 -1.56; Si 1.44 -1.80 -0.63; H -0.50 -1.69 2.03; H 1.18 -1.20 2.21; O 2.57 1.84 -0.02; Si -3.25 -0.51 -0.06; Si -0.25 0.41 3.26; Si 3.04 0.78 -1.19; O 0.53 1.80 2.84; O 2.80 -1.94 0.26; Si 1.24 -0.22 -3.31"}, "highest_top": {"distance_from_the_lowest_site_Å": 9.9, "film's_bonds_changed_since_then": {"broken": {"Si–C": 1}, "made": {"Si–C": 1}}, "neighbours_Å": "C 2.20, O 2.24, Si 2.39", "guest's_Bader_charge_e": 0.93, "cell's_moment_μB": 3.0, "guest's_Hirshfeld_moment_μB": 2.87, "highest_filled_level": {"over_the_film's_valence_edge_eV": 0.67, "share_on_the_guest": 0.8}, "lowest_empty_level": {"over_the_film's_valence_edge_eV": 2.2, "share_on_the_guest": 0.56}, "film's_strain_energy_eV": 2.56}, "hops": [{"neighbours_at_the_top_Å": "O 2.15", "neighbours_there_Å": "O 2.10, N 2.12, N 2.33, O 2.38", "guest_moves_Å": 5.4, "film's_largest_move_Å": 1.7, "lesser_sites_passed": 8}, {"top_is": "the highest point of a pull or a band, as no saddle converged", "neighbours_at_the_top_Å": "N 2.04, O 2.22, N 2.25, Si 2.44, O 2.68, N 2.69, O 2.76", "neighbours_there_Å": "N 1.96, O 2.32, Si 2.43, N 2.47, O 2.55, N 2.76", "guest_moves_Å": 1.3, "film's_largest_move_Å": 2.5}, {"top_is": "the highest point of a pull or a band, as no saddle converged", "neighbours_at_the_top_Å": "C 2.21, Si 2.32, O 2.32, O 2.55, O 2.74, N 2.77", "neighbours_there_Å": "C 2.10, Si 2.42, N 2.47, N 2.52, O 2.78", "guest_moves_Å": 3.0, "film's_largest_move_Å": 2.0, "lesser_sites_passed": 2}, {"neighbours_at_the_top_Å": "C 2.18, O 2.25, O 2.35, Si 2.37, O 2.60", "neighbours_there_Å": "C 2.13, O 2.16, O 2.27, Si 2.36, O 2.49", "guest_moves_Å": 2.3, "film's_largest_move_Å": 0.7}, {"neighbours_at_the_top_Å": "O 2.20, O 2.24, C 2.34, O 2.42, Si 2.50, Si 2.54", "neighbours_there_Å": "O 1.98, C 2.10, Si 2.43, O 2.51, O 2.56", "guest_moves_Å": 0.8, "film's_largest_move_Å": 2.0}, {"neighbours_at_the_top_Å": "C 2.20, O 2.24, Si 2.39", "neighbours_there_Å": "C 2.18, O 2.22, O 2.23, Si 2.36, O 2.79", "guest_moves_Å": 1.8, "film's_largest_move_Å": 1.3}], "film's_bonds_changed_at_the_end": {"broken": {"Si–C": 1}, "made": {"Si–C": 1}}, "lasting_change_in_the_film_eV": 0.0}}}, "doubts": ["Some of these results are doubtful; see the notes after them."], "notes_on_the_results": {"doubts": ["In cell 2 the single points put the barrier far from the search's own, so an electronic state probably differs.", "In the single step over the highest top in cell 2, one of the film's atoms moves 2.4 Å, and the guest only 0.3 Å. That may be what frees the guest, or a lower chain may avoid it."]}, "run_times": ["further relaxations at one charge, in r²SCAN at the searches' cutoff, in our DFT code, 3 runs (123 atoms): 2,280 to 4,354 s each on 16 vCPUs (AMD EPYC, AMD EPYC 9755).", "a stretch of the search for hops, in r²SCAN at the searches' cutoff, in our DFT code, 6 runs (123 atoms): 2 to 12,868 s each on 16 vCPUs (AMD EPYC, Intel Xeon, Intel Xeon 6975P-C).", "single points in r²SCAN, with the search for lower states, in our DFT code, 9 runs (122 to 123 atoms): 94 to 615 s each on 8 vCPUs (AMD EPYC, AMD EPYC 9755, Intel Xeon).", "single points in r²SCAN, then r²SCAN+rVV10, then PBEsol, with the search for lower states, in our DFT code, 9 runs (123 atoms): 171 to 362 s each on 8 vCPUs (AMD EPYC, AMD EPYC 9755, Intel Xeon).", "single points in HSE06, then DD-PBE0, with the search for lower states, in our DFT code, 9 runs (123 atoms): 33 to 49 s each on one H100.", "relaxations of the film with the guest taken out, in r²SCAN at the searches' cutoff, in our DFT code, 3 runs (122 atoms): 187 to 364 s each on 4 vCPUs (AMD EPYC 9755, Intel Xeon).", "searches for saddles and their ends with a learned potential, and not DFT, 4 runs (123 atoms): 510 to 610 s each on one shared H100.", "saddles from proposed paths, in r²SCAN at the searches' cutoff, in our DFT code, 2 runs (123 atoms): 7,924 to 18,457 s each on 16 vCPUs (AMD EPYC, Intel Xeon).", "a stretch of the search for hops, in r²SCAN at the searches' cutoff, in our DFT code, 2 runs (123 atoms): 1,302 to 3,359 s each on one H100.", "bands that could complete a lower chain, in r²SCAN at the searches' cutoff, in our DFT code (123 atoms): 174 s on one H100."]}